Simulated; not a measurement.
{"formula": "LaZrO2N", "space_group": "Pnma", "property": "dielectric response", "method": {"name": "r²SCAN perturbation theory, at 0 K", "program": "dft", "known_error": "In our tests against measurements, in r²SCAN, electronic permittivities over 5, in transition metals' compounds, were typically 16% too high (12 crystals), and static ones over 40 were from 6 to 130% too high, the largest worst (8, mostly measured at room temperature)."}, "notes": ["The indices and the reflectance, at normal incidence, hold well below the gap and above the vibrations, and the polarisability is by Clausius and Mossotti's relation. A single permittivity is a mean over directions, and the single index and the reflectance follow from the mean electronic permittivity. The principal indices are listed lowest first, and the birefringence is their spread.", "Tensors have x along a and y in the plane of a and b, and a Born tensor is that of the atom at its site's listed position, with a row for each direction of the field.", "The listed frequencies are harmonic, at Γ and transverse, with each degenerate set given once. Stability away from Γ wasn't calculated.", "The remaining notes are on the crystal's structure and ground state.", "The gap in r²SCAN is typically 20 to 30% too narrow, by our tests."], "caution": "Some of these results are doubtful; see the notes after them.", "structure": {"cell": {"a": 5.777, "b": 8.49, "c": 5.742}, "sites": [["La", "4c", 0.0314, 0.25, 0.4888], ["Zr", "4a", 0, 0, 0], ["O", "8d", 0.1828, 0.5325, 0.3174], ["N", "4c", 0.4743, 0.25, 0.4267]], "relaxed_in": "r²SCAN", "starting_structure": "a calculated one from the Materials Project"}, "values": {"static_permittivity": 68.5, "electronic_permittivity": 6.27, "ionic_permittivity": 62.2, "refractive_index": 2.5, "principal_refractive_indices": [2.412, 2.46, 2.632], "birefringence": 0.219, "reflectance_below_the_gap": 0.184, "electronic_polarisability_Å3_per_formula_unit": 10.7, "static_permittivity_tensor": [[69.3, 0, 0], [0, 76.3, 0], [0, 0, 59.8]], "electronic_permittivity_tensor": [[5.82, 0, 0], [0, 6.93, 0], [0, 0, 6.05]], "born_charges_e": [{"site": "La", "mean": 4.16, "tensor": [[4.23, 0, -0.27], [0, 3.74, 0], [-0.35, 0, 4.52]]}, {"site": "Zr", "mean": 6.01, "tensor": [[5.3, -0.18, 0.12], [-0.16, 7.25, 0.64], [-0.34, 0.43, 5.47]]}, {"site": "O", "mean": -3.05, "tensor": [[-3.23, 0.21, -1.01], [0.25, -2.64, -0.12], [-0.95, -0.22, -3.28]]}, {"site": "N", "mean": -4.07, "tensor": [[-3.07, 0, 0.36], [0, -5.72, 0], [0.07, 0, -3.43]]}], "infrared_active_frequencies_cm-1": [70, 79, 123, 129, 129, 151, 186, 187, 190, 216, 235, 243, 245, 281, 285, 287, 300, 334, 373, 428, 458, 478, 498, 498, 507], "permittivity_that_each_adds": [5.36, 6.19, 6.45, 7.78, 4.93, 0.06, 14.1, 1.48, 0.0, 6.12, 2.13, 0.07, 0.85, 0.7, 2.94, 0.58, 0.97, 0.15, 0.02, 0.04, 0.01, 0.36, 0.22, 0.02, 0.71], "other_optical_frequencies_cm-1": [91, 107, 110, 123, 126, 126, 132, 138, 160, 178, 197, 201, 221, 272, 304, 306, 310, 341, 347, 353, 413, 429, 438, 449, 472, 472, 521, 529, 531, 698, 744, 765], "highest_polar_longitudinal_frequency_cm-1": 710}, "ground_state": {"method": "r²SCAN", "program": "dft", "energy_above_hull_meV_per_atom": 19, "magnetic_order": "none"}, "notes_on_the_results": {"notes": ["The k-mesh may be coarse for the vibrations. It wasn't refined further, since a small error in their forces would change the static permittivity by under 4%.", "Of the 62.2 that the ions add to the mean permittivity, 14.1 comes from the vibration at 186 cm⁻¹ (kinetic energy 55% Zr, 35% O and 10% N), 7.78 from that at 129 cm⁻¹ (52% La, 18% Zr, 16% O and 14% N) and 6.45 from that at 123 cm⁻¹ (46% O and 45% Zr). The lowest vibration that adds 0.1 or more is at 70 cm⁻¹ (77% La, 12% O and 11% Zr), and adds 5.36. The polar vibrations' mean frequency, weighted by what each adds and taken over inverse squares, is 125 cm⁻¹.", "The lowest optical vibration's kinetic energy is 77% La, 12% O and 11% Zr, and the highest one's 54% N and 46% O.", "The structure's symmetry forbids piezoelectricity."]}, "run_times": {"this_property": ["r²SCAN DFPT Γ-point phonons, permittivity and Born charges with their ground state (20 atoms, 72 k-points, further k-points of its own for the field's response): 68 s on 16 vCPUs (AMD EPYC)."]}}